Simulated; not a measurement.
{"formula": "ZrCo6Sn6", "space_group": "P6/mmm", "property": "orbital make-up of the electronic states", "method": {"name": "r²SCAN, with Löwdin's projections of the states", "program": "our DFT code", "known_error": "In our tests on 61 crystals, our DFT code and VASP agreed within 0.05 eV on a centre and 1 point on a share nine times in ten, but another choice of orbitals often changes a share by 10 to 60% of itself, and typically moves a centre by 0.1 eV, or by 0.3 for an early metal's d and 0.7 for a metal's p."}, "notes": ["Our DFT code projects the states on free atoms' orbitals, made orthogonal by Löwdin's method, and our own script averages over energy, so counts and shares are approximate.", "A shell's centre is the mean energy of the middle 80% of its filled states, over all its element's atoms, and its marks are the means around their 10% and 90% points. Its count includes its share of the bonds, so a formally empty shell has one too.", "Energies are from the Fermi level, and states are counted down to −12 eV, or −17 for Zr 4d, Sn 5s and Sn 5p. A shell may have gaps between its marks, so its centre is a mean and needn't be a level. Weight in a distant band can pull a mark far out, and the centre too.", "Densities of states are of both spins, and are converged to about 5%, except beside narrow peaks and in dips. Those at the Fermi level are averaged over about 0.1 eV, so beside a steep edge they take in its tail.", "The rest of the states lies in shells that aren't named, such as most elements' outer s, or in no orbital, as between the atoms. Most metals' empty p shells aren't projected on, so their neighbours' counts and shares take in part of that weight.", "These states are calculated without spin–orbit coupling, which would split Sn 5p.", "The remaining notes are on the crystal's structure and ground state.", "r²SCAN puts the magnetic metals Cr, Fe and Co too low in energy beside many of their compounds, so one that has been made can seem unstable, most of all where that element is among its competing phases. r²SCAN puts grey tin, the reference for Sn, about 0.1 eV per atom too far below white tin, the metal (against the real difference in Mehl et al., arXiv:2010.07168). So a metal's formation energy can be about 0.1 eV too high for each Sn atom, as our fit to measured intermetallics also finds, with a wide scatter. That changes its energy above the hull only where elemental Sn is a competing phase.", "r²SCAN can give a metal moments that are too large, or that the real one lacks, and can choose the wrong order."], "structure": {"cell": {"a": 5.336, "c": 8.6}, "sites": [["Zr", "1a", 0, 0, 0], ["Co", "6i", 0.5, 0, 0.2482], ["Sn", "2c", "1/3", "2/3", 0], ["Sn", "2d", "1/3", "2/3", 0.5], ["Sn", "2e", 0, 0, 0.3326]], "relaxed_in": "r²SCAN", "starting_structure": "a guess, made by putting other elements into another crystal's structure, and relaxing or resizing it with learned potentials"}, "values": {"filled_shells": {"Zr 4d": {"electrons_per_atom": 3.4, "centre_eV": -2.36, "lower_mark_eV": -6.7, "upper_mark_eV": -0.4}, "Co 3d": {"electrons_per_atom": 7.9, "centre_eV": -2.24, "lower_mark_eV": -4.0, "upper_mark_eV": -0.7}, "Sn 5s": {"electrons_per_atom": 1.4, "centre_eV": -8.18, "lower_mark_eV": -11.0, "upper_mark_eV": -3.7}, "Sn 5p": {"electrons_per_atom": 2.9, "centre_eV": -4.02, "lower_mark_eV": -8.3, "upper_mark_eV": -1.3}}, "states_at_the_fermi_level_per_eV_per_atom": 0.34, "mean_states_per_eV_per_atom_in_ranges_from_the_fermi_level": {"−1.5 to 0 eV": 0.88, "−0.3 to 0 eV": 0.38, "0 to 0.3 eV": 0.58, "0 to 1.5 eV": 0.63}, "shares_at_the_fermi_level_percent": {"Co 3d": 77, "Sn 5p": 10, "Zr 4d": 8, "Sn 5s": 1, "the rest": 4}, "states_at_the_fermi_level_per_eV_per_atom_of_its_element": {"Zr 4d": 0.35, "Co 3d": 0.56, "Sn 5s": 0.01, "Sn 5p": 0.072}}, "ground_state": {"method": "r²SCAN", "program": "our DFT code", "energy_above_hull_meV_per_atom": 125, "magnetic_order": "antiferromagnetic"}, "notes_on_the_results": {"notes": ["Within 1.5 eV of the Fermi level the density of states, per eV and atom and averaged over about 0.1 eV, is highest (1.25) at −0.60 eV. Within 1.5 eV of the Fermi level it is lowest (0.33) at −0.05 eV."]}, "run_times": {"this_property": ["Our DFT code, r²SCAN single point with density of states (26 atoms, 192 k-points, 784-point k-mesh for the density of states, spin-polarised): 4.6 min on 16 vCPUs (Intel Xeon)."]}}